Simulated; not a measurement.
{"formula": "(ClF2)(AsF6)", "space_group": "C2/c", "property": "electric field gradients and quadrupole couplings", "method": {"name": "r²SCAN+rVV10", "program": "dft", "known_error": "In our tests on 74 crystals, 83 quadrupole couplings of various elements lay typically 10% from the measured ones, and within 25% four times in five, though small ones can be far off."}, "notes": ["The gradients are for atoms at rest. Vzz is the tensor's principal value of largest size. A coupling is the size of eQVzz/h, for the isotope's tabulated quadrupole moment Q (Stone, IAEA, INDC(NDS)-0833, 2021). A site's number counts its element's sites in the structure's order.", "The remaining notes are on the crystal's structure and ground state.", "In a crystal of molecules, the gap in r²SCAN+rVV10 was typically 35 to 45% narrower than by G₀W₀ in our tests."], "values": {"sites": {"As": {"Vzz_1e21_V_per_m2": 8.28, "asymmetry": 0.25, "isotope": "75As", "quadrupole_coupling_size_MHz": 62.3, "highest_NQR_line_MHz": 31.5}, "Cl": {"Vzz_1e21_V_per_m2": -76.1, "asymmetry": 0.24, "Vzz_axis": "at 90° to its shortest bond (to F)", "isotope": "35Cl", "quadrupole_coupling_size_MHz": 150, "highest_NQR_line_MHz": 75.9}, "F1": {"Vzz_1e21_V_per_m2": 20.7, "asymmetry": 0.05}, "F2": {"Vzz_1e21_V_per_m2": 38.5, "asymmetry": 0.22}, "F3": {"Vzz_1e21_V_per_m2": 17.6, "asymmetry": 0.37}, "F4": {"Vzz_1e21_V_per_m2": 20.1, "asymmetry": 0.09}}}, "structure": {"cell": {"a": 8.063, "b": 7.701, "c": 9.719, "beta": 113.72}, "sites": [["As", "4a", 0, 0, 0], ["Cl", "4e", 0, 0.3474, 0.25], ["F", "8f", 0.0783, 0.1616, 0.6325], ["F", "8f", 0.071, 0.4858, 0.1658], ["F", "8f", 0.1178, 0.1573, 0.1398], ["F", "8f", 0.19, 0.025, 0.4618]], "relaxed_in": "r²SCAN+rVV10", "starting_structure": "a calculated one from the Materials Project"}, "ground_state": {"method": "r²SCAN+rVV10", "program": "dft", "energy_above_hull_meV_per_atom": 0, "magnetic_order": "none"}, "notes_on_the_results": {"notes": ["By Löwdin's projections, Cl's p orbital along the axis of Vzz holds 1.99 electrons, and the two across it 0.88 each on average. These counts move charge from anions to cations, so they compare only between sites with like neighbours, and to about 0.03 electron. In our tests such counts followed large changes of a gradient, but not always those of about 10%."]}, "run_times": {"this_property": ["r²SCAN+rVV10 single point with electric field gradients (20 atoms, 144 k-points): 10 s on 16 vCPUs (AMD EPYC).", "r²SCAN+rVV10 single point (20 atoms, 144 k-points): 15 s on 16 vCPUs (AMD EPYC).", "Together these used 6.7 vCPU-minutes."]}}